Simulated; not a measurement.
{"formula": "Ca2AlNbO6", "space_group": "P2_1/c", "property": "lattice thermal conductivity", "of": {"temperature_K": 300}, "method": {"name": "the phonons' Boltzmann equation with three-phonon, four-phonon and isotope scattering, and wave-like tunnelling between branches, on forces from r²SCAN", "program": "The DFT code, phono3py 4.13 and FourPhonon 1.3, with our own scripts for the force constants", "known_error": "In our test of r²SCAN near 300 K on 44 crystals that are bonded in three dimensions, it lay typically 13% above single crystals' measured values and 50% above polycrystals', and one in ten was off by a factor of 2."}, "notes": ["The crystal is taken as perfectly ordered, and any mixing of its elements on one kind of site, as in a solid solution, would usually lower the conductivity, and greatly if their masses differ widely.", "The conductivity is a mean over directions, for the perfect lattice as it is at 0 K, whether or not that survives to this temperature.", "The force constants were fitted to the forces in 70 randomly displaced supercells, with Born charges found by perturbation theory with r²SCAN.", "The strongest bonds set the cubic forces' share, which says little of a loosely held atom.", "The carriers' medians are weighted by the heat that each mode carries, and that of the free path needn't be the product of the other two. These medians follow whichever modes still carry the heat, so more scattering can raise them.", "Branches are counted from the lowest at each wavevector.", "The phonons' mesh has 315 wavevectors, and a listed mode's share of the heat is that of all its equivalent wavevectors together. The modes nearest Γ also stand for the longer waves that the mesh misses, so their shares, and those of the lowest frequencies, depend on the mesh.", "Tunnelling between branches is in the conductivity, and is left out of the shares of the heat and of the medians.", "The grains' walls are taken to scatter every phonon. The values by axis within one grain have the bulk crystal's tunnelling.", "An element's sites are numbered in the order in which the structure lists them.", "Wavevectors q are in the reciprocal axes of the conventional cell.", "The remaining notes are on the crystal's structure and ground state.", "In a wide-gap oxide of Ti, V, Nb, Ta, Mo or W, the gap in r²SCAN is typically 0 to 15% below the measured edge of absorption, by our tests."], "structure": {"cell": {"a": 5.36, "b": 5.425, "c": 9.297, "beta": 125.07}, "sites": [["Ca", "4e", 0.2413, 0.0369, 0.749], ["Al", "2a", 0, 0, 0], ["Nb", "2d", 0.5, 0, 0.5], ["O", "4e", 0.1698, 0.2171, 0.4625], ["O", "4e", 0.2449, 0.7085, 0.462], ["O", "4e", 0.3172, 0.0164, 0.245]], "relaxed_in": "r²SCAN", "starting_structure": "a calculated one from the Open Quantum Materials Database"}, "values": {"conductivity_W_per_m_K": 6.6, "conductivity_by_axis_W_per_m_K": {"a": 6.6, "b": 6.3, "c": 6.6}, "principal_conductivities_W_per_m_K": [6.3, 6.5, 7.0], "isotopically_pure_conductivity_W_per_m_K": 6.7, "conductivity_in_100_nm_grains_W_per_m_K": 4.8, "conductivity_by_axis_within_one_100_nm_grain_W_per_m_K": {"a": 4.8, "b": 4.6, "c": 4.8}, "frequency_below_which_heat_is_carried_in_100_nm_grains_cm-1": {"50%": 107, "90%": 373}, "percent_of_heat_by_the_lowest_three_branches_in_100_nm_grains": 57, "lattice_thermal_diffusivity_mm2_per_s": 2.3, "isochoric_heat_capacity_MJ_per_m3_K": 2.83, "heat_carriers": {"median_free_path_nm": 33, "median_speed_km_per_s": 4.1, "median_lifetime_ps": 6.9, "percent_of_heat_capacity_that_carries_half_the_heat": 0.57}, "frequency_below_which_heat_is_carried_cm-1": {"50%": 90, "90%": 308}, "percent_of_heat_by_frequency_cm-1": {"0 to 50": 16, "50 to 100": 41, "100 to 150": 18, "150 to 200": 6, "200 to 250": 7, "250 to 300": 3, "300 to 350": 2, "350 to 400": 3, "400 to 450": 2, "over 450": 3}, "percent_of_heat_by_branch": {"1": 21, "2": 25, "3": 23, "4": 1, "5": 4, "6": 1, "7 to 60": 25}, "modes_that_carry_the_most_heat": [{"branch": 3, "at": "q = (1/9, 0, 0)", "equivalent_wavevectors": 2, "frequency_cm-1": 74, "speed_km_per_s": 8.4, "lifetime_ps": 14, "percent_of_heat": 3.5}, {"branch": 3, "at": "q = (1/9, 0, −1/5)", "equivalent_wavevectors": 2, "frequency_cm-1": 67, "speed_km_per_s": 8.2, "lifetime_ps": 15, "percent_of_heat": 3.4}, {"branch": 3, "at": "q = (0, 1/7, 1/5)", "equivalent_wavevectors": 4, "frequency_cm-1": 107, "speed_km_per_s": 8.0, "lifetime_ps": 8.1, "percent_of_heat": 3.3}, {"branch": 3, "at": "q = (0, 1/7, 0)", "equivalent_wavevectors": 2, "frequency_cm-1": 72, "speed_km_per_s": 7.7, "lifetime_ps": 14, "percent_of_heat": 3.3}, {"branch": 2, "at": "q = (0, 1/7, 0)", "equivalent_wavevectors": 2, "frequency_cm-1": 47, "speed_km_per_s": 5.2, "lifetime_ps": 26, "percent_of_heat": 2.9}, {"branch": 3, "at": "q = (1/9, 1/7, 0)", "equivalent_wavevectors": 4, "frequency_cm-1": 103, "speed_km_per_s": 7.7, "lifetime_ps": 7.0, "percent_of_heat": 2.6}, {"branch": 3, "at": "q = (0, 0, 1/5)", "equivalent_wavevectors": 2, "frequency_cm-1": 74, "speed_km_per_s": 8.2, "lifetime_ps": 11, "percent_of_heat": 2.5}, {"branch": 3, "at": "q = (1/9, 1/7, −1/5)", "equivalent_wavevectors": 4, "frequency_cm-1": 97, "speed_km_per_s": 7.6, "lifetime_ps": 6.2, "percent_of_heat": 2.3}], "heat_capacity_weighted_anharmonic_linewidth_percent_of_frequency": 1.9, "cubic_forces_at_classical_thermal_displacements_percent_of_harmonic": 13, "four_phonon_percent_of_heat_carrying_phonons_scattering": 7, "tunnelling_percent_of_conductivity": 11}, "ground_state": {"method": "r²SCAN", "program": "dft", "energy_above_hull_meV_per_atom": 0, "magnetic_order": "none"}, "notes_on_the_results": {"notes": ["The direction of the lowest principal value lies along b.", "The conductivity would be 7% higher without four-phonon scattering, and unchanged in the relaxation-time approximation.", "Our own correction for the longest sound waves, which phono3py's mesh samples poorly, gives 16% of the conductivity.", "Tunnelling isn't calculated again for the mean values without four-phonon scattering, with one isotope of each element and in grains, but is held at 0.71 W/(m K).", "By the fitted force constants, the lowest optical mode at Γ is 126 cm⁻¹, moving the atoms mostly along a, with 46% of its kinetic energy on Nb, 36% on Ca and 15% on O; and the lowest mode of the waves that double the cell, at q = (0, 0, 1/2), is 94 cm⁻¹, moving the atoms mostly along a, with 38% of its kinetic energy on Nb, 28% on Ca and 27% on O (11% on O1 and 10% on O2).", "A separate calculation of its harmonic spectrum, by frozen waves, found no imaginary mode at its own wavevectors."]}, "run_times": {"this_property": ["Drawing of randomly displaced supercells: 2 s on 4 vCPUs (Intel Xeon).", "r²SCAN single point, 70 runs: from 9 s (80 atoms, 4 k-points) to 31 s (100 atoms, 2×2×2 k-mesh) on 16 vCPUs (AMD EPYC), summing to 16 min.", "r²SCAN single point, 4 runs (60 atoms, 6 k-points): 21 to 22 s each on 4 vCPUs (AMD EPYC), summing to 85 s.", "r²SCAN DFPT permittivity and Born charges with their ground state (20 atoms, 36 k-points, further k-points of its own for the field's response): 19 s on 16 vCPUs (AMD EPYC).", "phono3py and FourPhonon, phonon Boltzmann transport with three-phonon scattering and randomly sampled four-phonon processes, after a fit of force constants to given forces (20 atoms, 315 three-phonon q-points): 5.8 min on 16 vCPUs (AMD EPYC).", "Together these used 6.1 vCPU-hours."]}}